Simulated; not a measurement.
{"material": "amorphous Sn₇₁Zn₂₂Ga₇ oxide", "nominal_atomic_percent": {"Ga": 2.55, "O": 63.57, "Sn": 25.87, "Zn": 8.01}, "how_its_cells_were_made": "The learned potential PET-MAD-S 1.6 cooled 6 melts of about 99 atoms (starting temperature 3400 to 3600 K) at 75 to 80 K/ps, with its pressure corrected to DFT's, to 45% of their starting temperature, and then to 300 K in a few ps. VASP, in r²SCAN+rVV10 without spin, then relaxed each glass's atoms and volume at 0 K. Springs kept the hot anions from pairing. So fast a quench leaves more disorder than a real glass has, and the composition may really crystallise or unmix.", "cell": "Number 2 of 6. One cell's values scatter about the glass's.", "atoms_in_the_cell": {"Ga": 2, "O": 63, "Sn": 26, "Zn": 8}, "structure": {"method": "A learned potential's quench, last relaxed in r²SCAN+rVV10 by our DFT code.", "cubic_cell_side_angstrom": 10.751, "positions_angstrom": {"Ga": [[4.34, 9.87, 5.04], [7.78, 3.05, 1.65]], "O": [[0.23, 6.44, 4.1], [1.16, 3.86, 3.06], [3.84, 9.7, 3.12], [3.68, 0.81, 7.35], [2.17, 4.7, 0.07], [8.99, 4.33, 1.13], [9.12, 9.72, 2.82], [6.07, 5.74, 4.68], [2.95, 9.66, 9.05], [4.63, 5.05, 9.78], [9.59, 6.39, 10.67], [6.14, 7.66, 1.63], [0.46, 10.04, 9.51], [8.78, 10.5, 8.1], [5.68, 2.64, 3.39], [10.18, 2.89, 6.08], [0.07, 0.04, 6.38], [5.33, 0.64, 5.24], [0.4, 1.84, 8.21], [4.11, 2.96, 1.06], [8.6, 7.17, 2.54], [0.63, 2.72, 0.75], [0.13, 8.62, 0.85], [4.94, 3.39, 6.34], [1.32, 8.15, 7.02], [8.41, 0.11, 5.36], [0.93, 6.17, 1.73], [1.42, 5.18, 6.07], [2.02, 7.22, 9.57], [9.59, 8.38, 5.66], [4.62, 10.71, 0.35], [2.62, 1.62, 9.8], [8.45, 2.1, 3.09], [8.0, 2.16, 8.61], [9.89, 5.59, 7.06], [4.58, 7.69, 9.45], [6.65, 4.6, 1.87], [5.16, 2.37, 9.04], [6.75, 7.82, 7.37], [1.66, 0.02, 1.08], [3.99, 6.23, 6.99], [0.85, 9.01, 3.62], [6.14, 10.36, 8.86], [6.86, 1.81, 0.59], [2.18, 2.58, 5.71], [2.39, 3.93, 8.15], [4.01, 5.76, 2.07], [10.23, 4.35, 9.25], [9.27, 7.88, 8.45], [7.76, 9.34, 10.64], [3.14, 7.97, 1.12], [7.17, 6.57, 10.0], [7.45, 2.33, 6.07], [6.44, 0.11, 2.74], [0.28, 0.91, 3.59], [3.12, 7.12, 4.13], [5.64, 8.47, 4.39], [4.28, 8.76, 6.57], [2.55, 10.62, 5.13], [9.47, 0.92, 0.17], [3.27, 1.5, 2.98], [7.3, 4.9, 7.87], [3.51, 4.36, 4.32]], "Sn": [[2.04, 5.61, 3.41], [5.47, 7.16, 5.92], [5.07, 1.28, 1.73], [3.55, 3.42, 9.87], [8.78, 5.89, 8.76], [9.09, 1.4, 6.97], [10.09, 10.04, 4.58], [6.41, 8.36, 9.39], [3.12, 7.92, 7.96], [7.75, 6.13, 1.12], [1.87, 9.06, 10.7], [10.5, 7.67, 2.52], [6.44, 3.17, 7.65], [3.49, 6.31, 10.75], [4.27, 0.45, 9.2], [7.74, 0.57, 9.88], [0.42, 3.93, 7.52], [2.06, 10.62, 3.1], [5.24, 4.61, 3.29], [3.28, 4.43, 6.39], [7.01, 1.27, 4.34], [0.13, 4.72, 0.45], [0.19, 6.88, 6.01], [0.64, 1.2, 10.22], [4.44, 7.82, 2.74], [1.86, 0.91, 6.77]], "Zn": [[7.3, 9.12, 2.32], [0.51, 2.74, 4.44], [9.54, 8.51, 10.28], [2.3, 2.83, 1.85], [9.57, 0.78, 2.09], [8.2, 8.97, 6.94], [10.66, 9.33, 7.84], [4.0, 2.03, 4.85]]}}, "density": {"method": "The volume that VASP's r²SCAN+rVV10 gave after the learned potential's quench.", "known_error": "It was 4% from the measured density (root mean square) in 45 oxide glasses and dense films.", "g_per_cm3": 6.36}, "thermal_conductivity": {"method": "Calculated by the harmonic theory of Allen and Feldman, in r²SCAN+rVV10 without spin, by our plane-wave PAW DFT code. That relaxed the cell's atoms again at its volume, to 0.003 eV/Å, and found its force constants by perturbation theory, at 500 eV and Γ. They were interpolated to 4×4×4 wavevectors, with the long-ranged forces of the Born charges. A mode's diffusivity sums its couplings to the others by the heat flux, and we gave that sum's delta function a Gaussian's standard deviation of 1.1 meV, which is four spacings of the lower half of the modes. The modes have Bose–Einstein statistics, and the structure is frozen at every temperature. Anharmonicity, the long free paths of sound waves, any electrons' heat and a film's interfaces are left out.", "known_error": "It usually reads low, and it failed its check on films. For about 55 bulk oxide glasses at room temperature, it gave a median 0.8 of the measured value, and 0.65 to 1.1 for eight in ten. About a quarter of those were measured as diffusivities, which we multiplied by our own heat capacities. For 19 oxide and nitride films the median was 0.8 too, but that range was 0.5 to 1.6, and it predicted the changes between one laboratory's films no better than assuming none. In–Zn and In–Ga–Zn oxides read 0.45 to 0.75, and no oxide of Hf or Zr could be checked. Other temperatures are nearly unchecked, and the cold values can be much lower still, as Si₃N₄'s was at 100 K.", "at_300_k_w_per_m_k": 0.805, "along_x_y_and_z_at_300_k_w_per_m_k": [0.792, 0.841, 0.783], "by_temperature_w_per_m_k": {"100 K": 0.429, "150 K": 0.576, "200 K": 0.68, "250 K": 0.753, "300 K": 0.805, "400 K": 0.869, "500 K": 0.905, "600 K": 0.926}}, "dielectric_response": {"method": "Perturbation theory in r²SCAN+rVV10 by our DFT code, on a shifted 2×2×2 mesh, with the ions' part from the harmonic modes at Γ. One soft mode can dominate that part in a cell.", "known_error": "These weren't themselves checked against measurements. In 356 oxide cells both constants were a median 2% above those of a method in VASP, whose static constant erred by about 25% against measured oxides. That one was 1.6 to 1.8 times too high for five of nine films with much La or Zr, and only 0.4 to 0.6 of the four highest measured constants, those of Nb₂O₅, SrTa₂O₆, LaLuO₃ and a bismuth borate.", "electronic_dielectric_constant": 4.22, "static_dielectric_constant": 14.7, "mean_born_charges_e": {"Ga": 3.06, "O": -2.07, "Sn": 4.09, "Zn": 2.23}}, "run_times": ["r²SCAN+rVV10 relaxation, perturbation theory with a field and Allen–Feldman sums in our DFT code (99 atoms): 732 s on 16 vCPUs (AMD EPYC)."]}